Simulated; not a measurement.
{"formula": "AuAs2", "space_group": "Pnnm", "property": "plasma frequency and Fermi velocity", "method": {"name": "r²SCAN", "program": "The DFT code and BoltzTraP2 26.3.1", "known_error": "In our tests on 28 metals, its plasma frequencies missed the measured ones by 13% in the median and were mostly too high, most of all in the magnets Fe and FeSn, at 1.7 and 2.6 times the measured."}, "notes": ["BoltzTraP2 interpolated the bands from 702 irreducible k-points. The sums over the Fermi surface are at 300 K, without spin–orbit coupling. The plasma frequency is Drude's, unscreened. All electrons are taken to have one mean free path λ, which isn't calculated. Correlations that make electrons heavier are left out."], "caution": "The crystal's structure or ground state is in some doubt; see the notes after the results.", "structure": {"cell": {"a": 4.947, "b": 6.258, "c": 4.078}, "sites": [["Au", "2a", 0, 0, 0], ["As", "4g", 0.1989, 0.3836, 0]], "relaxed_in": "r²SCAN", "starting_structure": "a calculated one from the Alexandria database"}, "values": {"plasma_frequency_eV": 5.38, "rms_fermi_velocity_1e5_m_per_s": 7.45, "resistivity_times_mean_free_path_1e-16_ohm_m2": 13.4, "lowest_plasma_frequency_eV": 4.94, "highest_plasma_frequency_eV": 5.78, "resistivity_times_mean_free_path_along_best_axis_1e-16_ohm_m2": 11.7, "resistivity_times_mean_free_path_along_worst_axis_1e-16_ohm_m2": 15.2}, "ground_state": {"method": "r²SCAN", "program": "dft", "energy_above_hull_meV_per_atom": 59, "magnetic_order": "none"}, "notes_on_the_results": {"notes": ["The plasma frequency is 5.78 eV along b, 5.39 along a and 4.94 along c, with a root mean square of 5.38. On their own k-mesh, these sums have 0.42 states per eV and atom at the Fermi level.", "The resistivity times λ is 11.7 × 10⁻¹⁶ Ω m² along b, 13.7 along a and 15.2 along c, with a harmonic mean of 13.4.", "The remaining notes are on the crystal's structure and ground state.", "Another structure of this formula, one built by analogy with a form of AuGeAs, in space group C2/c, lies 54 meV per atom below the crystal."]}, "run_times": {"this_property": ["r²SCAN single point with band energies (6 atoms, 360 k-points, bands at 108 k-points): 18 s on 4 vCPUs (Intel Xeon).", "r²SCAN single point with band energies, 4 runs (6 atoms, 360 k-points): from 8 s to 13 s (both of those: bands at 320 k-points) on 16 vCPUs (Intel Xeon), summing to 40 s.", "BoltzTraP2, band interpolation and Boltzmann transport, 3 runs (6 atoms, 3 bands): from 5 s (108 irreducible k-points) to 8 s (702 irreducible k-points) on 4 vCPUs (AMD EPYC), summing to 19 s.", "Together these used 13 vCPU-minutes."]}}